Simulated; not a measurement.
{"formula": "Sr3InP3", "space_group": "Pnma", "property": "lattice thermal conductivity", "of": {"temperature_K": 300}, "method": {"name": "the phonons' Boltzmann equation with three-phonon, four-phonon and isotope scattering, and wave-like tunnelling between branches, on forces from r²SCAN+rVV10", "program": "The DFT code, phono3py 4.13 and FourPhonon 1.3, with our own scripts for the force constants", "known_error": "In our test of r²SCAN near 300 K on 44 crystals that are bonded in three dimensions, it lay typically 13% above single crystals' measured values and 50% above polycrystals', and one in ten was off by a factor of 2."}, "notes": ["The conductivity is a mean over directions, for the perfect lattice as it is at 0 K, whether or not that survives to this temperature.", "The force constants were fitted to the forces in 50 randomly displaced supercells, with Born charges found by perturbation theory with r²SCAN.", "The strongest bonds set the cubic forces' share, which says little of a loosely held atom.", "The carriers' medians are weighted by the heat that each mode carries, and that of the free path needn't be the product of the other two. These medians follow whichever modes still carry the heat, so more scattering can raise them.", "The carriers' speed along a direction is only its part that way, and the figures that name no direction are of the mean.", "Branches are counted from the lowest at each wavevector.", "The phonons' mesh has 195 wavevectors, and a listed mode's share of the heat is that of all its equivalent wavevectors together. The modes nearest Γ also stand for the longer waves that the mesh misses, so their shares, and those of the lowest frequencies, depend on the mesh.", "Tunnelling between branches is in the conductivity, and is left out of the shares of the heat and of the medians.", "The grains' walls are taken to scatter every phonon. The values by axis within one grain have the bulk crystal's tunnelling.", "An element's sites are numbered in the order in which the structure lists them.", "Wavevectors q are in the reciprocal axes of the conventional cell."], "caution": "The crystal's structure or ground state is in some doubt; see the notes after the results.", "values": {"conductivity_W_per_m_K": 2.1, "conductivity_by_axis_W_per_m_K": {"a": 1.4, "b": 3.3, "c": 1.7}, "isotopically_pure_conductivity_W_per_m_K": 2.1, "conductivity_in_100_nm_grains_W_per_m_K": 1.5, "conductivity_by_axis_within_one_100_nm_grain_W_per_m_K": {"a": 0.96, "b": 2.4, "c": 1.2}, "frequency_below_which_heat_is_carried_in_100_nm_grains_cm-1": {"50%": 54, "90%": 129}, "percent_of_heat_by_the_lowest_three_branches_in_100_nm_grains": 42, "lattice_thermal_diffusivity_mm2_per_s": 1.5, "isochoric_heat_capacity_MJ_per_m3_K": 1.43, "heat_carriers": {"median_free_path_nm": 27, "median_speed_km_per_s": 2.2, "median_lifetime_ps": 12, "percent_of_heat_capacity_that_carries_half_the_heat": 0.84}, "heat_carriers_along_the_best_direction": {"median_speed_km_per_s": 1.5, "median_lifetime_ps": 9.3, "percent_of_heat_capacity_that_carries_half_the_heat": 0.94}, "heat_carriers_along_the_worst_direction": {"median_speed_km_per_s": 1.5, "median_lifetime_ps": 19, "percent_of_heat_capacity_that_carries_half_the_heat": 0.22}, "frequency_below_which_heat_is_carried_cm-1": {"50%": 43, "90%": 115}, "percent_of_heat_by_frequency_cm-1": {"0 to 20": 10, "20 to 40": 38, "40 to 60": 20, "60 to 80": 13, "80 to 100": 5, "100 to 120": 4, "120 to 140": 4, "140 to 160": 2, "over 160": 3}, "percent_of_heat_by_branch": {"1": 19, "2": 19, "3": 16, "4": 5, "5": 7, "6": 2, "7 to 84": 31}, "modes_that_carry_the_most_heat": [{"branch": 3, "at": "q = (0, 1/13, 0)", "equivalent_wavevectors": 2, "frequency_cm-1": 29, "speed_km_per_s": 4.9, "lifetime_ps": 50, "percent_of_heat": 5.5}, {"branch": 3, "at": "q = (1/5, 1/13, 0)", "equivalent_wavevectors": 4, "frequency_cm-1": 36, "speed_km_per_s": 4.4, "lifetime_ps": 20, "percent_of_heat": 3.1}, {"branch": 2, "at": "q = (1/5, 0, 0)", "equivalent_wavevectors": 2, "frequency_cm-1": 14, "speed_km_per_s": 2.6, "lifetime_ps": 100, "percent_of_heat": 2.8}, {"branch": 3, "at": "q = (1/5, 0, 0)", "equivalent_wavevectors": 2, "frequency_cm-1": 20, "speed_km_per_s": 3.6, "lifetime_ps": 55, "percent_of_heat": 2.8}, {"branch": 1, "at": "q = (0, 0, 1/3)", "equivalent_wavevectors": 2, "frequency_cm-1": 21, "speed_km_per_s": 2.5, "lifetime_ps": 56, "percent_of_heat": 2.4}, {"branch": 1, "at": "q = (1/5, 1/13, 0)", "equivalent_wavevectors": 4, "frequency_cm-1": 18, "speed_km_per_s": 2.2, "lifetime_ps": 54, "percent_of_heat": 2.1}, {"branch": 5, "at": "q = (0, 1/13, 1/3)", "equivalent_wavevectors": 4, "frequency_cm-1": 45, "speed_km_per_s": 4.0, "lifetime_ps": 13, "percent_of_heat": 2.1}, {"branch": 2, "at": "q = (1/5, 1/13, 1/3)", "equivalent_wavevectors": 8, "frequency_cm-1": 29, "speed_km_per_s": 2.3, "lifetime_ps": 22, "percent_of_heat": 2.1}], "heat_capacity_weighted_anharmonic_linewidth_percent_of_frequency": 1.8, "cubic_forces_at_classical_thermal_displacements_percent_of_harmonic": 19, "four_phonon_percent_of_heat_carrying_phonons_scattering": 7, "tunnelling_percent_of_conductivity": 9}, "structure": {"cell": {"a": 12.818, "b": 4.324, "c": 13.825}, "sites": [["Sr", "4c", 0.0737, 0.25, 0.1045], ["Sr", "4c", 0.2742, 0.25, 0.2935], ["Sr", "4c", 0.3562, 0.25, 0.003], ["In", "4c", 0.0526, 0.25, 0.7018], ["P", "4c", 0.0467, 0.25, 0.3564], ["P", "4c", 0.0952, 0.25, 0.885], ["P", "4c", 0.2416, 0.25, 0.6281]], "relaxed_in": "r²SCAN+rVV10", "starting_structure": "a measured one from the Crystallography Open Database"}, "ground_state": {"method": "r²SCAN+rVV10", "program": "dft", "energy_above_hull_meV_per_atom": 0, "magnetic_order": "none"}, "notes_on_the_results": {"notes": ["The conductivity would be 7% higher without four-phonon scattering, and 1% lower in the relaxation-time approximation.", "Our own correction for the longest sound waves, which phono3py's mesh samples poorly, gives 14% of the conductivity.", "Tunnelling isn't calculated again for the mean values without four-phonon scattering, with one isotope of each element and in grains, but is held at 0.19 W/(m K).", "By the fitted force constants, the lowest optical mode at Γ is 45 cm⁻¹, moving the atoms mostly along a, with 58% of its kinetic energy on Sr (23% on Sr2 and 22% on Sr1), 24% on In and 18% on P; and the lowest mode of the waves that double the cell, at q = (0, 0, 1/2), is 31 cm⁻¹, moving the atoms mostly along a, with 56% of its kinetic energy on Sr (20% on Sr1 and 18% on Sr3), 25% on In and 19% on P. Under 40 cm⁻¹ the fit can be off by tens of cm⁻¹, and can hide a weak instability.", "A separate calculation of its harmonic spectrum, by frozen waves, found no imaginary mode at its own wavevectors.", "The remaining notes are on the crystal's structure and ground state.", "Learned potentials relaxed some other structures of this formula and put them higher, and DFT didn't calculate them, so one may still be lower.", "At its size, the gap in r²SCAN+rVV10 is typically 20 to 40% too narrow, by our tests, and can be under half the real one."]}, "run_times": {"this_property": ["Drawing of randomly displaced supercells: 2 s on 4 vCPUs (AMD EPYC).", "r²SCAN+rVV10 single point, 54 runs: from 21 s (84 atoms, 4 k-points) to 1.9 min (140 atoms, 2×2×2 k-mesh) on 16 vCPUs (AMD EPYC), summing to 39 min.", "r²SCAN DFPT permittivity and Born charges with their ground state (28 atoms, 32 k-points, 108-point k-mesh for the density and further k-points of its own for the field's response): 5.7 min on 16 vCPUs (AMD EPYC).", "phono3py and FourPhonon, phonon Boltzmann transport with three-phonon scattering and randomly sampled four-phonon processes, after a fit of force constants to given forces (28 atoms, 195 three-phonon q-points): 7.5 min on 16 vCPUs (AMD EPYC).", "Together these used 14 vCPU-hours."]}}